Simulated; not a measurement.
{"formula": "Rb2NiPu3O12", "space_group": "R-3m", "property": "effective masses", "method": {"name": "r²SCAN without spin–orbit coupling or phonons, as the bare bands' conductivity masses, averaged over each edge's carriers at 300 K", "program": "The DFT code and BoltzTraP2 26.3.1", "known_error": "We have no test on magnets or on bands as narrow as its electrons', whose masses depend strongly on the functional, and whose real carriers often hop as small polarons."}, "notes": ["A carrier's mass is the harmonic mean over directions.", "The distance to the next band is the least at one k-point, among the states within 0.1 eV of the edge.", "The masses are averaged over magnetic domains.", "A density-of-states mass is that of one band with both spins which would hold as many carriers.", "The moments are held in their order, which a real crystal may have lost at 300 K. Another order, even of nearly the same energy, can halve or double a heavy mass.", "Values are capped at 50 mₑ. A heavier mass is only rough, and the interpolation's noise can make it far too light.", "In reality an actinide's 5f bands are much changed by spin–orbit coupling and by correlation, which are left out, so the figures for any edge that is made of them are only a rough guide.", "Coordinates of k are in the reciprocal axes of the conventional cell.", "The remaining notes are on the crystal's structure and ground state.", "A partly filled 5f shell has several states in r²SCAN, and a calculation can end in one that is up to 0.1 eV per atom above the lowest, with another gap and another ranking of the magnetic orders.", "r²SCAN puts the filled 5f levels of plutonium too high and the empty ones too low, so the real gap may be much wider than r²SCAN's, as it was by 1.5 to 2 eV in our tests of three dioxides.", "With spin–orbit coupling a gap in r²SCAN is usually too narrow, so it needn't be nearer the real one than the gap without.", "r²SCAN can choose the wrong magnetic order, or give one to a crystal that really has none."], "caution": "Some of these results are doubtful; see the notes after them.", "structure": {"cell": {"a": 7.774, "c": 17.101}, "sites": [["Rb", "6c", 0, 0, 0.373], ["Ni", "3a", 0, 0, 0], ["Pu", "9d", 0.5, 0, 0.5], ["O", "18h", 0.1236, 0.8764, 0.9364], ["O", "18h", 0.1304, 0.8696, 0.1966]], "relaxed_in": "r²SCAN", "starting_structure": "a calculated one from the Alexandria database"}, "values": {"electron_mass_mₑ": 8.4, "electron_masses_by_direction_mₑ": {"in the ab plane": 5.8, "along c": "over 50"}, "electron_density_of_states_mass_mₑ": 4.3, "effective_density_of_conduction_states_at_300_K_per_cm3": 2.2e+20, "conduction_bottom_at": "zone-boundary point k = (0.5, 0, 0.5)", "distance_to_the_next_conduction_band_of_its_spin_eV": 0.02, "distance_to_the_conduction_bottom_of_the_other_spin_eV": 0.35, "hole_mass_mₑ": 2.3, "hole_masses_by_direction_mₑ": {"in the ab plane": 1.9, "along c": 3.9}, "hole_density_of_states_mass_mₑ": 1.3, "effective_density_of_valence_states_at_300_K_per_cm3": 3.7e+19, "valence_top_at": "zone-boundary point k = (0.5, 0, 0.5)", "distance_to_the_next_valence_band_of_its_spin_eV": 0.49, "distance_to_the_valence_top_of_the_other_spin_eV": 0.37}, "ground_state": {"method": "r²SCAN", "program": "dft", "energy_above_hull_meV_per_atom": 67, "magnetic_order": "ferromagnetic"}, "notes_on_the_results": {"notes": ["Electrons, whose edge lies at the zone-boundary point k = (0.5, 0, 0.5): 5.77 mₑ in the ab plane and 99 along c, with a harmonic mean of 8.40. Their density-of-states mass, that of one band with both spins which would hold as many carriers as all their valleys do, is 4.29 mₑ. At the edge's own wavevector, the next band of its spin lies 0.11 eV higher. Among the states within 0.1 eV of the edge, that vertical distance falls to about 0.02 eV. The other spin's edge lies about 0.35 eV higher.", "The gap of these bands, 0.79 eV, is well under HSE06's, 2.17, so their edges may be other states than the real ones, or have other shapes.", "The remaining notes are on the crystal's structure and ground state.", "The ground state's moments on plutonium are the spins alone, without the orbital moments that spin–orbit coupling brings. The real moments on plutonium, and their order, may be quite different, or they may vanish.", "A distortion to a lower symmetry strains the crystal by up to 1.3% and shifts atoms by up to 0.08 Å, which is averaged out in the structure that is given."]}, "run_times": {"this_property": ["r²SCAN single point with band energies, 5 runs (18 atoms, 140 k-points, spin-polarised): from 99 s (bands at 32 k-points) to 5.4 min (bands at 320 k-points) on 16 vCPUs (Intel Xeon), summing to 16 min.", "BoltzTraP2, band interpolation and Boltzmann transport (18 atoms, 9 bands, 332 irreducible k-points): 7 s on 4 vCPUs (AMD EPYC).", "Together these used 4.3 vCPU-hours."]}}